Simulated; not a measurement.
{"formula": "NiRh5Pt6", "space_group": "Immm", "property": "electric field gradients and quadrupole couplings", "method": {"name": "r²SCAN", "program": "our DFT code", "known_error": "These runs use our DFT code's usual PAW data, as the ground state did."}, "notes": ["The gradients are for atoms at rest. Vzz is the tensor's principal value of largest size. A coupling is the size of eQVzz/h, for the isotope's tabulated quadrupole moment Q (Stone, IAEA, INDC(NDS)-0833, 2021). A site's number counts its element's sites in the structure's order.", "Spin–orbit coupling is left out, which can move the gradients at and beside Pt. In our tests it moved some heavy elements' by next to nothing, and Bi's in Bi₂Se₃ by over half.", "The gradients are those of the magnetic state, whose order, uneven filling of the orbitals or slight distortion can give a site a gradient or an asymmetry that the structure's symmetry forbids. Where it makes a site's atoms differ, the largest is given. An NQR line leaves out the hyperfine field of that order, which would split it.", "The remaining notes are on the crystal's structure and ground state.", "The magnetic orders were compared without spin–orbit coupling, which is strong on Rh, and can change which is lowest.", "r²SCAN can give a metal moments that are too large, or that the real one lacks, and can choose the wrong order."], "caution": "Some of these results are doubtful; see the notes after them.", "structure": {"cell": {"a": 3.856, "b": 7.732, "c": 11.562}, "sites": [["Ni", "2a", 0, 0, 0], ["Rh", "2d", 0.5, 0, 0.5], ["Rh", "4i", 0, 0, 0.335], ["Rh", "4j", 0.5, 0, 0.1665], ["Pt", "4h", 0, 0.2565, 0.5], ["Pt", "8l", 0, 0.2469, 0.1655]], "relaxed_in": "r²SCAN", "starting_structure": "a calculated one from the Alexandria database"}, "values": {"sites": {"Ni": {"Vzz_1e21_V_per_m2": 1.53, "asymmetry": 0.45, "isotope": "61Ni", "quadrupole_coupling_size_MHz": 5.99, "highest_NQR_line_MHz": 3.1}, "Rh1": {"Vzz_1e21_V_per_m2": -2.31, "asymmetry": 0.07}, "Rh2": {"Vzz_1e21_V_per_m2": 0.52, "asymmetry": 0.98}, "Rh3": {"Vzz_1e21_V_per_m2": 0.33, "asymmetry": 0.21}, "Pt1": {"Vzz_1e21_V_per_m2": 0.82, "asymmetry": 0.02, "Vzz_axis": "along b"}, "Pt2": {"Vzz_1e21_V_per_m2": 0.87, "asymmetry": 0.34, "Vzz_axis": "at 70° to its shortest bond (to Ni)"}}}, "ground_state": {"method": "r²SCAN", "program": "our DFT code", "energy_above_hull_meV_per_atom": 15, "magnetic_order": "ferromagnetic"}, "notes_on_the_results": {"notes": ["At Pt1, a coarser mesh of k-points changes the gradient by 9%.", "At Pt2, a coarser mesh of k-points changes the gradient by 8%.", "By Löwdin's projections in our DFT code, Pt1's d orbitals hold 8.89 electrons, and dxy + dx²−y² − (dxz + dyz)/2 − dz² is −0.04, with z along the axis of Vzz; Pt2's d orbitals hold 8.88 electrons, and dxy + dx²−y² − (dxz + dyz)/2 − dz² is 0.00, with z along the axis of Vzz. These counts move charge from anions to cations, so they compare only between sites with like neighbours, and to about 0.03 electron. A positive imbalance makes Vzz more positive, but uneven p orbitals, which aren't counted, often outweigh it.", "The gradient at Pt1 and Pt2 is what is left of large parts that cancel.", "The gradient at Ni is less sure than the known error says. In our repeats of gradients over 0.3 × 10²¹ V/m² that passed our other checks, our DFT code's and VASP's sizes differed by over a quarter at 17 of 48 sites of Ni, against 4% of the sites of most other elements.", "At Ni, Rh1, Rh2 and Rh3, a coarser mesh of k-points may change the gradient by up to a quarter, or by 0.04 × 10²¹ V/m² where it is small.", "We haven't compared a gradient at Pt1 and Pt2 with measurement, so the known error doesn't cover it.", "Where the asymmetry is near 1, Vzz's sign and axis say little."]}, "run_times": {"this_property": ["Our DFT code, r²SCAN single point with electric field gradients (12 atoms, 1,080 k-points, spin-polarised): 2.8 min on 16 vCPUs (Intel Xeon).", "Our DFT code, r²SCAN single point with electric field gradients on a coarser k-mesh as a check (12 atoms, 540 k-points, spin-polarised): 65 s on 16 vCPUs (Intel Xeon).", "Our DFT code, r²SCAN single point (12 atoms, 540 k-points, spin-polarised): 69 s on 16 vCPUs (Intel Xeon).", "Together these used 80 vCPU-minutes."]}}